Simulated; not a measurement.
{"formula": "V2MoB4", "space_group": "Immm", "property": "orbital make-up of the electronic states", "method": {"name": "r²SCAN, with Löwdin's projections of the states", "program": "our DFT code", "known_error": "In our tests on 61 crystals, our DFT code and VASP agreed within 0.05 eV on a centre and 1 point on a share nine times in ten, but another choice of orbitals often changes a share by 10 to 60% of itself, and typically moves a centre by 0.1 eV, or by 0.3 for an early metal's d and 0.7 for a metal's p."}, "notes": ["Our DFT code projects the states on free atoms' orbitals, made orthogonal by Löwdin's method, and our own script averages over energy, so counts and shares are approximate.", "A shell's centre is the mean energy of the middle 80% of its filled states, over all its element's atoms, and its marks are the means around their 10% and 90% points. Its count includes its share of the bonds, so a formally empty shell has one too.", "Energies are from the Fermi level, and states are counted down to −17 eV. A shell may have gaps between its marks, so its centre is a mean and needn't be a level. Weight in a distant band can pull a mark far out, and the centre too.", "Densities of states are of both spins, and are converged to about 5%, except beside narrow peaks and in dips. Those at the Fermi level are averaged over about 0.1 eV, so beside a steep edge they take in its tail.", "The rest of the states lies in shells that aren't named, such as most elements' outer s, or in no orbital, as between the atoms. Most metals' empty p shells aren't projected on, so their neighbours' counts and shares take in part of that weight."], "values": {"filled_shells": {"V 3d": {"electrons_per_atom": 3.9, "centre_eV": -2.75, "lower_mark_eV": -6.2, "upper_mark_eV": -0.5}, "Mo 4d": {"electrons_per_atom": 5.1, "centre_eV": -4.57, "lower_mark_eV": -9.8, "upper_mark_eV": -0.9}, "B 2p": {"electrons_per_atom": 2.5, "centre_eV": -5.69, "lower_mark_eV": -10.3, "upper_mark_eV": -2.9}}, "states_at_the_fermi_level_per_eV_per_atom": 0.37, "mean_states_per_eV_per_atom_in_ranges_from_the_fermi_level": {"−1.5 to 0 eV": 0.28, "−0.3 to 0 eV": 0.39, "0 to 0.3 eV": 0.38, "0 to 1.5 eV": 0.55}, "shares_at_the_fermi_level_percent": {"V 3d": 64, "Mo 4d": 23, "B 2p": 11, "the rest": 2}, "states_at_the_fermi_level_per_eV_per_atom_of_its_element": {"V 3d": 0.83, "Mo 4d": 0.59, "B 2p": 0.071}}, "structure": {"cell": {"a": 3.009, "b": 3.087, "c": 13.321}, "sites": [["V", "4i", 0, 0, 0.1873], ["Mo", "2b", 0, 0.5, 0.5], ["B", "4i", 0, 0, 0.359], ["B", "4j", 0.5, 0, 0.4313]], "relaxed_in": "r²SCAN", "starting_structure": "a calculated one from the Alexandria database"}, "ground_state": {"method": "r²SCAN", "program": "our DFT code", "energy_above_hull_meV_per_atom": 52, "magnetic_order": "none"}, "repeats": [{"of": "the analysis of the shells", "report": ["Our own script projected VASP's r²SCAN states of our DFT code's structure on free atoms' orbitals, made orthogonal by Löwdin's method, so counts and shares are approximate.", "Filled states per atom, of the shells that this analysis covers, with their centre, and in brackets their mean energies around the 10% and the 90% mark: V 3d, 3.9 electrons at −2.75 eV (−6.19 to −0.50); Mo 4d, 5.1 electrons at −4.57 eV (−9.84 to −0.94); B 2p, 2.6 electrons at −5.72 eV (−10.36 to −2.88).", "Energies are from the Fermi level, and states are counted down to −17 eV. A shell may have gaps between its marks, and a little weight in a distant band can pull either one far out."]}, {"of": "the analysis of the Fermi level", "report": ["Our own script projected VASP's r²SCAN states of our DFT code's structure on free atoms' orbitals, made orthogonal by Löwdin's method, so counts and shares are approximate.", "States at the Fermi level, per eV and per atom of each element: V 3d 0.819, Mo 4d 0.581 and B 2p 0.071. So the states there are 64% V 3d, 23% Mo 4d, 11% B 2p and 2% in other orbitals.", "All the states, of both spins, per eV and atom: 0.364 at the Fermi level. Below it they average 0.396 over 0.3 eV and 0.282 over 1.5 eV, and above it 0.383 and 0.550.", "Within 1.5 eV of the Fermi level, and averaged over about 0.1 eV, that density is highest (0.82) at the upper end of that range. It is lowest (0.19) at −1.10 eV."]}], "notes_on_the_results": {"notes": ["Within 1.5 eV of the Fermi level the density of states, per eV and atom and averaged over about 0.1 eV, is highest (0.82) at the upper end of that range. Within 1.5 eV of the Fermi level it is lowest (0.19) at −1.10 eV."]}, "run_times": {"this_property": ["Our DFT code, r²SCAN single point with density of states (7 atoms, 12×12×12 k-mesh, 22×22×22 k-mesh for the density of states): 19 s on 16 vCPUs (AMD EPYC)."]}}